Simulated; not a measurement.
{"formula": "In7Bi", "space_group": "Fm-3m", "property": "relaxed structure and formation energy", "method": {"name": "r²SCAN", "program": "dft", "known_error": "On alloys and other crystals with few anions or none in our tests, it missed measured formation enthalpies by 0.05 eV per atom and volumes by 1.5% on average. Its competing phases and elements may have used any of our builds. Put on one zero, their energies agreed within 0.13 meV per atom in nine of ten, but about one magnetic run in fifty ended in another state."}, "notes": ["A learned potential took the relaxation's first steps, and DFT finished it. No distortion of lower symmetry was looked for, except any that an order of spins or orbitals brings, so the crystal may be unstable against one.", "The hull is built from a list of measured and predicted phases of these elements, in the same method. Most of those were relaxed by a learned potential and then loosely by DFT, which in a few left the potential's cell as it was.", "Without spin–orbit coupling, which lowers free atoms of Tl, Pb, Bi and Po, the cohesive energy is too high.", "The states at the Fermi level are averaged over about 0.1 eV.", "A label such as In1 counts that element's sites, in the structure's order."], "caution": "Some of these results are doubtful; see the notes after them.", "structure": {"cell": {"a": 9.569}, "sites": [["In", "4a", 0, 0, 0], ["In", "24d", 0, 0.25, 0.25], ["Bi", "4b", 0.5, 0.5, 0.5]], "relaxed_in": "r²SCAN", "before_relaxation": {"source": "a calculated one, made by putting other elements into a structure from the Materials Project or the Crystallography Open Database and relaxing it with the learned potential PET-OMat", "space_group": "Fm-3m", "cell": {"a": 9.701}, "sites": [["In", "4a", 0, 0, 0], ["In", "24d", 0, 0.25, 0.25], ["Bi", "4b", 0.5, 0.5, 0.5]]}}, "values": {"formation_energy_eV_per_atom": 0.031, "energy_above_hull_meV_per_atom": 67, "cohesive_energy_eV_per_atom": 2.35, "band_gap_eV": 0.0, "states_at_fermi_level_per_eV_per_atom": 0.43, "unenhanced_sommerfeld_coefficient_mJ_per_K2_per_mol_of_atoms": 1.02, "density_g_per_cm3": 7.68, "volume_Å3_per_atom": 27.38, "magnetic_order": "none", "formation_energy_with_spin_orbit_eV_per_atom": 0.029, "band_gap_with_spin_orbit_eV": 0.0, "states_at_fermi_level_with_spin_orbit_per_eV_per_atom": 0.44, "dimensions_of_bonding": 3, "is_polar": false, "nearest_neighbours_Å": {"In–Bi": 3.38, "In–In": 3.38}, "neighbours": {"In1": "12 In at 3.38 Å [cuboctahedron]", "In2": "10 In at 3.38 Å and 2 Bi at 3.38 Å [cuboctahedron]", "Bi": "12 In at 3.38 Å [cuboctahedron]"}, "lowest_mixture_of_other_formulas": [{"formula": "In", "space_group": "Cmce", "share_of_atoms": 0.75, "formation_energy_eV_per_atom": -0.019, "lies_below_the_elements_reference": true, "structure_is_by_analogy": true}, {"formula": "InBi", "space_group": "F-43m", "share_of_atoms": 0.25, "formation_energy_eV_per_atom": -0.087, "structure_is_from": "the Materials Project"}], "energy_above_that_mixture_meV_per_atom": 67}, "notes_on_the_results": {"notes": ["The values with spin–orbit coupling rest on a further run, with no atom moved. All the others leave it out. The coupling's change in the states at the Fermi level is only rough, above all near a band's edge, since its tetrahedra aren't corrected for the bands' curvature.", "In a separate calculation of its elastic constants at 0 K, a strain lowered the structure's energy, so it came out mechanically unstable. These values are for it undistorted.", "The formation energy is relative to tetragonal In and rhombohedral Bi.", "The InBi in the mixture lies 63 meV per atom below a measured form, which is in space group P4/nmm (COD 9008957).", "Another structure of this formula, one from Alexandria in space group I4/mmm, lies 1 meV per atom below the crystal, which counts as a tie, and has nearly the same volume.", "No moments survive from a start with parallel spins."]}, "run_times": {"relaxation_and_ground_state": ["The learned potential PET-MAD, first guess at the structure, which DFT may not use (8 atoms): 11 s on 4 vCPUs (Intel Xeon).", "r²SCAN single point, 3 runs (8 atoms): from 4 s (6×6×6 k-mesh, spin-polarised, light settings) to 5 s (4×4×4 k-mesh, spin-polarised) on 4 vCPUs, summing to 13 s.", "r²SCAN relaxation (8 atoms, 6×6×6 k-mesh, 6 steps): 15 s on 4 vCPUs (Intel Xeon Platinum 8488C).", "r²SCAN relaxation (8 atoms, 432 k-points, 5 steps): 8 s on 16 vCPUs (AMD EPYC).", "r²SCAN single point with band energies (8 atoms, 6×6×6 k-mesh, bands at 45 k-points): 14 s on 4 vCPUs (Intel Xeon Platinum 8375C).", "r²SCAN single point with density of states (8 atoms, 5×5×5 k-mesh, 10×10×10 k-mesh for the density of states): 5 s on 4 vCPUs (Intel Xeon 6975P-C).", "r²SCAN+SOC single point with density of states (8 atoms, 5×5×5 k-mesh, 10×10×10 k-mesh for the density of states): 16 s on 4 vCPUs (AMD EPYC 9R45).", "Together these used 7.1 vCPU-minutes."]}}